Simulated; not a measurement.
{"material": "amorphous Zr₀.₆Al₀.₄O₁.₈ on monolayer WS₂", "family": "amorphous insulators on monolayer channels", "design": {"channel": "WS2", "host": "Zr", "guest": "Al", "share": 0.4, "nitrogen": 0}, "what": "one periodic stack of amorphous Zr₀.₆Al₀.₄O₁.₈ and monolayer WS₂, with two interfaces", "formula": "Al16W12Zr24H8O76S24", "method": "A stack is periodic, with one perfect trigonal prismatic sheet of 12 formula units between the two faces of a film of the insulator. The film was melted and quenched alone by the learned potential PET-MAD, with every mass set to 25 u, and four hydrogens on each face, which extra anions balance (two H₂O in an oxide). Restraints kept it within 21 Å, the anions apart, and each hydrogen on an anion near its face. That potential, with D3's dispersion, laid the sheet on the film and set the stack's height. Then r²SCAN+rVV10 relaxed its atoms for up to about eight steps at Γ, and r²SCAN at one other k-point lined up the sheet and the film's middle by the potentials at their atoms. The insulator's edges are medians over 6 cells of the glass alone, which PET-MAD quenched and r²SCAN relaxed. They are from PBE0 with 1/ε∞ of exact exchange, in one snapshot of PET-MAD's zero-point and 300 K vibrations. The sheet is cut from the 2H crystal, as r²SCAN+rVV10 relaxes that. Its edges are the free sheet's in HSE06, each moved as spin–orbit coupling moves r²SCAN's. The code is our DFT code, but for the crystal, the spin–orbit shifts and the glass's ε∞, which are VASP's.", "check_against_measurements": {"summary": "This method failed its check, against 20 barriers for holes by photoemission on MoS₂ and WS₂ of one or more layers. A change of insulator was 1.31 eV off (root mean square), where 0.5 was allowed and predicting no change gives 1.28. The values were 1.0 eV off, and the worst, one each of TiO₂ and ZnO, 2.5 eV. Three changes of channel on silica were 0.95 eV off, against 0.57. Six conduction edges by internal photoemission were from 0.4 eV too low to 1.4 eV too high. These figures are from before hydrogen was tethered to the anions in the melt. The channel's gap, which the barrier for electrons subtracts, is unchecked, as are the density, the permittivity and the bonds.", "properties": {}}, "caveats": ["The barriers rest on the dipoles of the film's faces, which the potential and the assumed amount of hydrogen set, and the standard errors leave that out. The potential feels no long-range field, and nothing keeps a film unpolarised. So a stack's barriers are for the film's middle, between faces whose own can differ by 2 eV. An insulator that is grown on a sheet may meet it quite differently, and its screening of the sheet's gap isn't included.", "A stack has a gap if r²SCAN gives it over 0.3 eV at its one k-point. The others are averaged in, and the mean is unsound if they are the majority.", "By our own rule, a cell is partly crystallised if its cations' strongest Bragg peak is over half a perfect crystal's. Glassy ones have 0.15 to 0.4 of it, and some lie between.", "The hybrid's gaps of these glasses can miss those of real films by about 2 eV either way. Silica's is 9.9 eV against a measured 8.9 (Afanas'ev and Stesmans, 2000).", "The quick quench leaves defects in some films, such as molecules of water, or silicon with under four anions."], "against_photoemission": "This very pair wasn't compared. In the check's ZrO₂ on monolayer WS₂, the barrier for holes is 0.57 eV below one group's measured value. This design may miss by another amount.", "this_stack": {"electron_barrier_ev": 1.697, "hole_barrier_ev": 2.293, "r2scan_gap_at_one_k_point_ev": 2.452}, "mean_of_all_stacks": {"electron_barrier_ev": 1.717, "hole_barrier_ev": 2.273, "percent_with_a_gap": 100.0}, "partly_crystallised": false, "strongest_bragg_peak_of_the_cations": 0.188, "closest_pair_across_without_hydrogen": {"atoms": "S–O", "angstrom": 2.98}, "hydrogens_on_no_anion": 0, "quench_ps": 14.1, "structure_from_learned_potential": {"lattice_angstrom": [[10.97, 0.0, 0.0], [-5.485, 9.5, 0.0], [0.0, 0.0, 22.65]], "sites_fractional": [["W", 0.1485, 0.6708, 0.0661], ["S", 0.8132, 0.3351, 0.9981], ["S", 0.8142, 0.3398, 0.1352], ["W", 0.314, 0.0043, 0.067], ["S", 0.9812, 0.6713, 0.9969], ["S", 0.9791, 0.6698, 0.1329], ["W", 0.1476, 0.1711, 0.0677], ["S", 0.814, 0.8395, 0.9982], ["S", 0.8148, 0.8377, 0.1367], ["W", 0.3147, 0.5048, 0.0674], ["S", 0.9803, 0.1721, 0.0001], ["S", 0.9808, 0.1721, 0.1369], ["W", 0.4802, 0.8366, 0.0678], ["S", 0.1479, 0.5036, 0.9981], ["S", 0.1478, 0.5059, 0.1362], ["W", 0.4807, 0.3376, 0.0668], ["S", 0.1479, 0.0053, 0.9981], ["S", 0.147, 0.0037, 0.1359], ["W", 0.6471, 0.671, 0.067], ["S", 0.3131, 0.3371, 0.998], ["S", 0.3145, 0.3377, 0.1362], ["W", 0.8129, 0.0043, 0.0685], ["S", 0.4806, 0.6713, 0.9981], ["S", 0.4811, 0.6708, 0.1367], ["W", 0.6463, 0.1705, 0.0679], ["S", 0.3152, 0.8383, 0.9977], ["S", 0.3133, 0.8374, 0.1357], ["W", 0.8121, 0.5031, 0.0656], ["S", 0.481, 0.1705, 0.9981], ["S", 0.4799, 0.1711, 0.1363], ["W", 0.9807, 0.8389, 0.0664], ["S", 0.6465, 0.5044, 0.9972], ["S", 0.6475, 0.5042, 0.1355], ["W", 0.9812, 0.3389, 0.0676], ["S", 0.6455, 0.0038, 0.0], ["S", 0.6462, 0.0042, 0.1372], ["O", 0.1274, 0.324, 0.7882], ["Al", 0.3346, 0.8188, 0.784], ["O", 0.1176, 0.7526, 0.6664], ["O", 0.7627, 0.9986, 0.4305], ["O", 0.9357, 0.9, 0.3994], ["Zr", 0.8728, 0.0344, 0.6934], ["O", 0.7635, 0.4458, 0.8225], ["Zr", 0.7119, 0.6034, 0.8104], ["O", 0.1734, 0.16, 0.4078], ["O", 0.3563, 0.4088, 0.4913], ["Al", 0.3851, 0.4929, 0.3433], ["O", 0.3509, 0.5947, 0.3985], ["O", 0.1875, 0.9969, 0.8419], ["Zr", 0.5058, 0.793, 0.3336], ["Zr", 0.3453, 0.9256, 0.4695], ["Al", 0.0339, 0.7159, 0.3295], ["O", 0.1094, 0.6053, 0.3275], ["Al", 0.8414, 0.0758, 0.5084], ["O", 0.478, 0.503, 0.7332], ["Zr", 0.7278, 0.5644, 0.3719], ["Zr", 0.2373, 0.2925, 0.5648], ["O", 0.5615, 0.2864, 0.5984], ["Zr", 0.8555, 0.8858, 0.3166], ["Zr", 0.934, 0.6841, 0.4884], ["O", 0.7615, 0.6367, 0.7263], ["Al", 0.6549, 0.2458, 0.3035], ["O", 0.9605, 0.2636, 0.3793], ["O", 0.488, 0.4311, 0.3748], ["O", 0.8868, 0.4914, 0.5142], ["O", 0.8593, 0.9177, 0.509], ["O", 0.8715, 0.7114, 0.3037], ["Zr", 0.019, 0.4098, 0.5443], ["O", 0.8429, 0.8763, 0.6403], ["O", 0.747, 0.7986, 0.8357], ["O", 0.1617, 0.8968, 0.349], ["O", 0.2366, 0.4803, 0.5625], ["O", 0.0908, 0.1741, 0.6692], ["O", 0.0422, 0.4928, 0.626], ["O", 0.5776, 0.7294, 0.4916], ["Al", 0.3296, 0.0935, 0.7967], ["O", 0.5325, 0.4585, 0.8561], ["Al", 0.7792, 0.1558, 0.4043], ["O", 0.7025, 0.9884, 0.5615], ["O", 0.4104, 0.8679, 0.2837], ["O", 0.8852, 0.7269, 0.5702], ["O", 0.7943, 0.5129, 0.6405], ["Al", 0.1664, 0.0718, 0.6917], ["O", 0.9279, 0.7132, 0.8341], ["O", 0.0066, 0.0751, 0.3004], ["O", 0.1172, 0.7753, 0.2493], ["O", 0.2561, 0.0322, 0.6402], ["O", 0.2057, 0.3747, 0.3347], ["O", 0.266, 0.5267, 0.6867], ["O", 0.6542, 0.3147, 0.7192], ["Al", 0.5187, 0.9225, 0.5725], ["Zr", 0.9911, 0.5583, 0.8216], ["Al", 0.4071, 0.1174, 0.5882], ["O", 0.3327, 0.7614, 0.7084], ["O", 0.7549, 0.6589, 0.4587], ["Zr", 0.6763, 0.9376, 0.8131], ["O", 0.4747, 0.1719, 0.287], ["O", 0.675, 0.7489, 0.3692], ["O", 0.6049, 0.612, 0.628], ["O", 0.634, 0.1337, 0.3645], ["O", 0.1335, 0.868, 0.471], ["Zr", 0.4904, 0.684, 0.6856], ["O", 0.4534, 0.6218, 0.2902], ["Zr", 0.3846, 0.003, 0.3329], ["Al", 0.1515, 0.6047, 0.6844], ["O", 0.9834, 0.4053, 0.8711], ["Zr", 0.5841, 0.4357, 0.6659], ["O", 0.0361, 0.0995, 0.8787], ["Zr", 0.9551, 0.2261, 0.8398], ["Zr", 0.4055, 0.2834, 0.4429], ["O", 0.9363, 0.628, 0.3985], ["O", 0.4406, 0.9817, 0.6247], ["Zr", 0.8441, 0.3638, 0.6699], ["Zr", 0.6903, 0.2962, 0.5253], ["O", 0.4779, 0.8522, 0.8256], ["Al", 0.7574, 0.8298, 0.4416], ["O", 0.343, 0.9718, 0.7513], ["Zr", 0.1193, 0.4821, 0.3821], ["O", 0.0209, 0.2165, 0.5373], ["O", 0.136, 0.5302, 0.4689], ["O", 0.3571, 0.0842, 0.4161], ["O", 0.8214, 0.2868, 0.5871], ["O", 0.3708, 0.7942, 0.524], ["Zr", 0.9909, 0.9216, 0.8184], ["Al", 0.1226, 0.9771, 0.4103], ["O", 0.8049, 0.2203, 0.4791], ["O", 0.3587, 0.3396, 0.6381], ["Al", 0.2987, 0.9022, 0.6752], ["O", 0.6074, 0.3548, 0.4597], ["Zr", 0.3639, 0.6074, 0.4926], ["Zr", 0.7078, 0.7885, 0.5681], ["O", 0.516, 0.7738, 0.6086], ["O", 0.6982, 0.9314, 0.2894], ["O", 0.4964, 0.2126, 0.8281], ["O", 0.999, 0.5053, 0.7353], ["O", 0.7439, 0.167, 0.8065], ["O", 0.7863, 0.048, 0.8905], ["O", 0.7289, 0.4192, 0.3253], ["Zr", 0.9117, 0.7269, 0.6582], ["Al", 0.0798, 0.2015, 0.3547], ["O", 0.3176, 0.1693, 0.5317], ["Zr", 0.2596, 0.3591, 0.7227], ["O", 0.8218, 0.1758, 0.6891], ["O", 0.2846, 0.1848, 0.7462], ["O", 0.0259, 0.9216, 0.7265], ["O", 0.5036, 0.074, 0.5242], ["O", 0.7487, 0.191, 0.2583], ["O", 0.1846, 0.705, 0.8201], ["O", 0.6489, 0.8629, 0.7259], ["O", 0.9006, 0.0438, 0.7815], ["Al", 0.6676, 0.2731, 0.7939], ["O", 0.4117, 0.8706, 0.4001], ["H", 0.8095, 0.2471, 0.227], ["H", 0.2046, 0.7722, 0.2476], ["H", 0.7178, 0.0243, 0.2729], ["H", 0.061, 0.7238, 0.2151], ["H", 0.5018, 0.3019, 0.8446], ["H", 0.4527, 0.4698, 0.8643], ["H", 0.8168, 0.9983, 0.9162], ["H", 0.1318, 0.1327, 0.8908]]}, "structure_after_r2scan": {"lattice_angstrom": [[10.97, 0.0, 0.0], [-5.485, 9.5, 0.0], [0.0, 0.0, 22.65]], "sites_fractional": [["W", 0.14, 0.7133, 0.0674], ["S", 0.8049, 0.3783, 0.9985], ["S", 0.8054, 0.3808, 0.1374], ["W", 0.3065, 0.0468, 0.0685], ["S", 0.9724, 0.7134, 0.9983], ["S", 0.9701, 0.7112, 0.1351], ["W", 0.1392, 0.2132, 0.0688], ["S", 0.8057, 0.8794, 0.0002], ["S", 0.8062, 0.8797, 0.1381], ["W", 0.306, 0.5466, 0.0683], ["S", 0.9726, 0.2139, 0.9998], ["S", 0.9724, 0.214, 0.138], ["W", 0.4725, 0.8794, 0.0681], ["S", 0.1395, 0.5463, 0.9987], ["S", 0.1395, 0.5473, 0.1375], ["W", 0.4723, 0.3798, 0.0682], ["S", 0.1408, 0.0472, 0.9997], ["S", 0.1398, 0.0464, 0.1382], ["W", 0.6384, 0.7124, 0.0687], ["S", 0.3052, 0.3793, 0.999], ["S", 0.3062, 0.3802, 0.1379], ["W", 0.805, 0.0469, 0.069], ["S", 0.4727, 0.7127, 0.9988], ["S", 0.4722, 0.713, 0.1379], ["W", 0.6387, 0.2129, 0.0687], ["S", 0.3066, 0.8806, 0.9984], ["S", 0.3068, 0.8798, 0.137], ["W", 0.8039, 0.5449, 0.0672], ["S", 0.4727, 0.2132, 0.999], ["S", 0.4725, 0.2136, 0.1379], ["W", 0.9735, 0.881, 0.0682], ["S", 0.6379, 0.5465, 0.9986], ["S", 0.6389, 0.5456, 0.1377], ["W", 0.9723, 0.3806, 0.0683], ["S", 0.6384, 0.0467, 0.9996], ["S", 0.6371, 0.0451, 0.138], ["O", 0.1268, 0.3076, 0.7879], ["Al", 0.3336, 0.8076, 0.7835], ["O", 0.1191, 0.7406, 0.666], ["O", 0.7679, 0.9859, 0.4293], ["O", 0.94, 0.8841, 0.4], ["Zr", 0.8754, 0.023, 0.6929], ["O", 0.7608, 0.434, 0.8205], ["Zr", 0.7031, 0.5881, 0.8082], ["O", 0.1766, 0.1464, 0.4086], ["O", 0.3572, 0.3962, 0.4906], ["Al", 0.3884, 0.4791, 0.3426], ["O", 0.3553, 0.5834, 0.3973], ["O", 0.1851, 0.9867, 0.8406], ["Zr", 0.5076, 0.7776, 0.3327], ["Zr", 0.3506, 0.913, 0.4682], ["Al", 0.0379, 0.7029, 0.3301], ["O", 0.1111, 0.5903, 0.3267], ["Al", 0.8443, 0.0635, 0.5075], ["O", 0.4836, 0.4957, 0.7344], ["Zr", 0.7295, 0.5496, 0.3729], ["Zr", 0.239, 0.2805, 0.566], ["O", 0.565, 0.2733, 0.5981], ["Zr", 0.8601, 0.8716, 0.317], ["Zr", 0.9389, 0.6739, 0.4881], ["O", 0.7625, 0.6221, 0.7245], ["Al", 0.664, 0.2352, 0.3012], ["O", 0.9629, 0.2501, 0.3785], ["O", 0.4916, 0.4184, 0.3747], ["O", 0.8911, 0.4801, 0.5138], ["O", 0.8615, 0.9049, 0.509], ["O", 0.8755, 0.6974, 0.3042], ["Zr", 0.0225, 0.3988, 0.544], ["O", 0.8447, 0.8645, 0.6399], ["O", 0.7393, 0.7823, 0.834], ["O", 0.1682, 0.8829, 0.3498], ["O", 0.2395, 0.4677, 0.5627], ["O", 0.0945, 0.1647, 0.6684], ["O", 0.045, 0.4814, 0.6254], ["O", 0.5807, 0.7165, 0.4906], ["Al", 0.3296, 0.0818, 0.7964], ["O", 0.5286, 0.4409, 0.8564], ["Al", 0.7813, 0.1418, 0.4033], ["O", 0.7041, 0.9759, 0.5603], ["O", 0.4124, 0.8533, 0.2834], ["O", 0.8874, 0.7148, 0.5698], ["O", 0.7957, 0.4997, 0.6385], ["Al", 0.1692, 0.0617, 0.6909], ["O", 0.9222, 0.7006, 0.832], ["O", 0.0119, 0.0607, 0.3019], ["O", 0.1202, 0.7628, 0.2502], ["O", 0.2582, 0.0209, 0.6395], ["O", 0.2091, 0.3607, 0.3351], ["O", 0.2679, 0.5145, 0.6866], ["O", 0.6548, 0.302, 0.7181], ["Al", 0.5203, 0.9102, 0.5716], ["Zr", 0.9874, 0.5474, 0.8205], ["Al", 0.4094, 0.105, 0.5876], ["O", 0.3338, 0.7493, 0.7083], ["O", 0.7573, 0.6444, 0.4589], ["Zr", 0.6739, 0.9242, 0.8127], ["O", 0.4841, 0.1571, 0.2829], ["O", 0.6788, 0.735, 0.3691], ["O", 0.6068, 0.6005, 0.6277], ["O", 0.6377, 0.1193, 0.3618], ["O", 0.1392, 0.8567, 0.4714], ["Zr", 0.4922, 0.6732, 0.6853], ["O", 0.4561, 0.6072, 0.2892], ["Zr", 0.3931, 0.993, 0.3318], ["Al", 0.1524, 0.592, 0.6845], ["O", 0.9824, 0.3943, 0.869], ["Zr", 0.5873, 0.4244, 0.6651], ["O", 0.029, 0.0842, 0.8796], ["Zr", 0.952, 0.2135, 0.8397], ["Zr", 0.4091, 0.2715, 0.4432], ["O", 0.9413, 0.616, 0.399], ["O", 0.4418, 0.9685, 0.624], ["Zr", 0.846, 0.352, 0.6693], ["Zr", 0.6942, 0.2852, 0.5253], ["O", 0.476, 0.8407, 0.8254], ["Al", 0.7602, 0.8158, 0.4416], ["O", 0.3429, 0.9604, 0.7505], ["Zr", 0.122, 0.4685, 0.3816], ["O", 0.0223, 0.2047, 0.5365], ["O", 0.141, 0.5172, 0.4682], ["O", 0.3619, 0.0726, 0.4153], ["O", 0.8255, 0.2753, 0.5863], ["O", 0.3738, 0.7812, 0.5233], ["Zr", 0.989, 0.9084, 0.8175], ["Al", 0.1279, 0.964, 0.4103], ["O", 0.8055, 0.2064, 0.478], ["O", 0.3628, 0.3297, 0.6385], ["Al", 0.3, 0.8905, 0.6747], ["O", 0.6116, 0.3436, 0.4591], ["Zr", 0.3671, 0.5936, 0.492], ["Zr", 0.7091, 0.7768, 0.5681], ["O", 0.5186, 0.7619, 0.6077], ["O", 0.7025, 0.9177, 0.2895], ["O", 0.4967, 0.1989, 0.8276], ["O", 0.998, 0.4924, 0.7344], ["O", 0.7449, 0.1562, 0.8049], ["O", 0.7816, 0.0367, 0.8896], ["O", 0.7326, 0.4048, 0.327], ["Zr", 0.913, 0.7146, 0.6574], ["Al", 0.0836, 0.1884, 0.3555], ["O", 0.3229, 0.1611, 0.5317], ["Zr", 0.2627, 0.3486, 0.7241], ["O", 0.8254, 0.1652, 0.6887], ["O", 0.2881, 0.1745, 0.7452], ["O", 0.0273, 0.9124, 0.7256], ["O", 0.506, 0.0612, 0.5237], ["O", 0.7655, 0.1947, 0.2535], ["O", 0.1808, 0.6941, 0.8176], ["O", 0.6484, 0.852, 0.7247], ["O", 0.8978, 0.0293, 0.7809], ["Al", 0.6668, 0.2606, 0.7929], ["O", 0.4195, 0.859, 0.3993], ["H", 0.8631, 0.2627, 0.2466], ["H", 0.2048, 0.7548, 0.2468], ["H", 0.7236, 0.0081, 0.2715], ["H", 0.062, 0.7212, 0.2153], ["H", 0.502, 0.2881, 0.8451], ["H", 0.4481, 0.4488, 0.8674], ["H", 0.8173, 0.9912, 0.9152], ["H", 0.1251, 0.117, 0.8911]]}, "definitions": "The barrier for holes is the channel's valence edge less the insulator's, and that for electrons is the insulator's conduction edge less the channel's. By our own rule, the glass's valence edge passes over one filled level for every 20 anions, which in oxides usually puts it 0.2 to 0.7 eV under the highest, and with nitrogen can put it further. Its conduction edge passes over up to as many empty levels that are spread over fewer than ten atoms.", "run_times": ["r²SCAN and HSE06 on the channel in our DFT code, 2 runs (3 to 12 atoms): 22 to 28 s each on 16 vCPUs (AMD EPYC, Intel Xeon).", "melt, quench and vibrations of the glass with PET-MAD, 6 runs (112 atoms): 2,454 to 3,212 s each on 4 vCPUs (AMD EPYC).", "r²SCAN relaxation of the glass in our DFT code, 6 runs (112 atoms): 98 to 473 s each on 16 vCPUs (AMD EPYC, Intel Xeon).", "levels of the glass in our DFT code, once with HSE06 and twice with dielectric-dependent PBE0, 6 runs (112 atoms): 279 to 484 s each on 16 vCPUs (AMD EPYC, Intel Xeon).", "melt and quench of the film with PET-MAD, 16 runs (124 atoms): 737 to 2,290 s each on 4 vCPUs (AMD EPYC, Intel Xeon).", "relaxation of the sheet on the film with PET-MAD and D3, 16 runs (160 atoms): 264 to 735 s each on 4 vCPUs (AMD EPYC, Intel Xeon).", "r²SCAN+rVV10 relaxation of the stack in our DFT code, 16 runs (160 atoms): 63 to 152 s each on 16 vCPUs (AMD EPYC, Intel Xeon)."]}